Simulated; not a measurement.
{"formula": "Sr2H2IBr", "space_group": "P4mm", "property": "refractive index and optical absorption", "method": {"name": "r²SCAN+rVV10 by independent particles, moved to HSE06's gap, without excitons, local fields, phonons or spin–orbit coupling", "program": "dft", "known_error": "In our tests on 54 crystals with direct gaps over 1.2 eV, it missed the refractive index measured below the gap by 3% on average, while Abbe numbers were about a quarter too high, and absorption near the edge was often only half the measured."}, "notes": ["If p, d or f levels of I form a band edge, spin–orbit coupling mixes them, which can brighten a weak or forbidden transition, though not one that parity forbids.", "The onsets rest on HSE06's gap, which is too narrow in such halides, and leave out excitons, which lower a real edge and so take back part of that error. In our tests on five, that gap lay from 1.5 eV under the measured edge of absorption to 0.3 above it.", "The remaining notes are on the crystal's structure and ground state.", "The gap in r²SCAN+rVV10 is typically 20 to 30% too narrow, by our tests."], "caution": "Some of these results are doubtful; see the notes after them.", "values": {"refractive_index_at_long_wavelengths": 1.96, "electronic_permittivity": 3.86, "refractive_index_at_589_nm": 2.02, "refractive_index_at_589_nm_by_polarisation": {"across c": 2.01, "along c": 2.02}, "birefringence_at_long_wavelengths": 0.004, "birefringence_at_589_nm": 0.01, "abbe_number": 26, "onset_of_direct_absorption_at_1_per_μm_eV": 5.28, "onset_above_band_gap_eV": 0.83, "onset_of_direct_absorption_at_10_per_μm_eV": 5.46, "direct_absorption_at_589_nm_per_μm": 0, "efficiency_of_an_ideal_solar_cell_0.5_μm_thick_by_direct_absorption_percent": 0.0}, "structure": {"cell": {"a": 4.247, "c": 7.851}, "sites": [["Sr", "1a", 0, 0, 0], ["Sr", "1b", 0.5, 0.5, 0.3384], ["H", "2c", 0.5, 0, 0.1786], ["I", "1a", 0, 0, 0.5397], ["Br", "1b", 0.5, 0.5, 0.8645]], "relaxed_in": "r²SCAN+rVV10", "starting_structure": "a calculated one, made by putting other elements into a structure from the Materials Project or the Crystallography Open Database and relaxing it with the learned potential PET-OMat"}, "ground_state": {"method": "r²SCAN+rVV10", "program": "dft", "energy_above_hull_meV_per_atom": 6, "magnetic_order": "none"}, "notes_on_the_results": {"notes": ["Every transition is moved up by 0.57 eV, which makes the least direct gap 4.53 eV, as in HSE06. The band gap in HSE06 is 4.45 eV, and without phonons nothing is absorbed between the two.", "The transition across r²SCAN+rVV10's least direct gap, at Z, is forbidden or nearly so: its Kane energy 2|p|²/m is under 0.01 eV. The first transition at that point whose mean Kane energy is 1 eV or more lies 0.77 eV higher.", "Direct absorption that is under 1 per μm, but can still matter in a thick piece, begins at the least direct gap of 4.53 eV.", "The polarisations' onsets lie close together: their spread, from where one reaches 1 per μm to where all do, is 0.03 eV.", "Up to 12 eV, the mean ε₂, smoothed by 0.1 eV, has a peak of 7.4 at 6.7 eV.", "Spin–orbit coupling, which is left out, narrows the least direct gap by 0.12 eV, and may move the onsets by as much.", "The remaining notes are on the crystal's structure and ground state.", "The crystal's strongest bonds, judged by their lengths, formed layers before its relaxation, and now form a three-dimensional network."]}, "run_times": {"this_property": ["HSE06 single point with band energies (6 atoms, 75 k-points, bands at 4 k-points): 13 s on 16 vCPUs (Intel Xeon).", "r²SCAN+rVV10 single point with independent-particle optics (6 atoms, 128 k-points, 60 bands, k·p interpolation between the k-points): 22 s on 4 vCPUs (AMD EPYC).", "r²SCAN+rVV10 single point with independent-particle optics (6 atoms, 128 k-points, 1 k-point for the optics, 24 empty bands): 11 s on 4 vCPUs (AMD EPYC).", "Together these used 5.7 vCPU-minutes."]}}